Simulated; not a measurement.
{"case": "H as an interstitial at the interface of Ge on Si(110)", "method": "The results below are calculated by density functional theory, and not measured. Each follows the name of its functional. The learned potential PET-MAD relaxed 158 starting structures. From its lowest, the roomiest holes and displacements of the best, r²SCAN in our DFT code (PAW, 500 eV, Gaussian smearing of 0.1 eV) relaxed 38 to 0.02 eV/Å on a shifted 3×3 k-mesh, and gave the listed sites' values on 9×6. The cell keeps the clean superlattice's size. HSE06, also in our DFT code, ran on the whole cell at r²SCAN's structures. Its value is its difference from r²SCAN on 2×2, added to r²SCAN's. Taking that on 2×2 with another shift instead moves the energies and shifts that are given by up to 0.07 eV. Band edges are the bulk crystal's in the same functional, placed in the cell by the potential at its atoms. A site has spin only where a moment is given, but HSE06 also allows it on the others that have no wide gap. Nothing has spin–orbit coupling.", "check_against_measurements": "Eight partition energies, of B, P and As between Si or Ge and SiGe and of Be and Zn at junctions on GaAs and InP, were compared with values worked out from measured concentrations, after scaling to the measured alloy where that differed. r²SCAN had the preferred side right in all eight and missed them by 0.05 eV (root mean square), and HSE06 by 0.07 eV, against 0.12 eV for guessing no preference. Arsenic was tested only against Ge, and the values on Si are means over two ordered alloys, of which that with 25% Ge gave P no preference. No measurement tested the segregation energies to the interface itself, the shifts, the offsets, any interstitial, any other dopant or host, or any other sort of junction.", "numerical_checks": "In 13 cases at such junctions, r²SCAN single points in VASP came within 0.02 eV of our DFT code's for one segregation energy each and any shift, and a finer k-mesh moved those by up to 0.02 eV. A longer search found no lower site for that energy. In eight more, with Li, Na, Cu, Br, Tl, Pb, Sc and Cd, r²SCAN in VASP came within 0.03 eV.", "limits": "This is one ordered interface at 0 K, with one dopant atom in each cell. It has no steps, dislocations, vacancies, clusters or second phases, which can dominate a real sample, and nothing tests whether so much of the dopant would dissolve.", "interface": "Calculated figures here are r²SCAN's, unless another method is named. The cell is a coherent (110) superlattice of 27 Å of Si and 29 Å of Ge, in the diamond structure, at r²SCAN's lattice constant of Si (a = 5.444 Å). The Ge is compressed by 4.1% in the plane. In r²SCAN the clean cell has a gap of only 0.04 eV on a k-mesh through Γ, so a small shift of the bands can move charge between the layers. The strained Ge's own valence and conduction bands overlap slightly in r²SCAN. The atoms and the period were relaxed in r²SCAN from the ideal lattice's sites. No intermixed or stepped interface was tried, and there are no dislocations.", "definitions": "The segregation energy is that of the cell with H on the lowest site found at the interface, less that with it on the lowest found in one side's interior, both as an interstitial. It is negative where the dopant prefers the interface, which reaches from about 3.9 Å under the boundary to 4.1 Å over it. The boundary is the height at which Si, below, meets Ge. The energies in sites count from that lowest site at the interface. Every cell is neutral and has one dopant, so in an interior too the dopants form a sheet. Its carriers can pass to the other side, 1 to 2 nm away, so that reference isn't a bulk crystal's at a set Fermi level. The shift is the rise that the dopant gives to the bands of Ge against those of Si, from the electrostatic potential at each side's deep atoms, followed along its slope to the boundary. Only one of the cell's two interfaces is doped. An offset is the edge of Ge less that of Si. H was also tried in place of Ge or Si, with DFT only where the potential put that near the lowest. Sites that replace different atoms are compared at the chemical potentials that the crystals Si and Ge set.", "warnings": ["There is no value at a lower density, so how far the results are from a lone dopant's is untested."], "dopant_density_in_1e14_per_cm2": 1.59, "segregation_energy_eV": {"from the interior of Si": {"r2SCAN": 0.05, "HSE06": 0.04}, "from the interior of Ge": {"r2SCAN": -0.03, "HSE06": 0.06}}, "band_offset_shift_eV": {"r2SCAN": null, "HSE06": null}, "lowest_site_at_the_interface": {"relaxed_in": "r2SCAN", "place": "the interface", "sort": "as an interstitial", "height_over_the_boundary_A": 0.1, "neighbours": "1 Si at 1.61 Å and 1 Ge at 1.69 Å", "moment_muB": {"r2SCAN": 0.5}}, "partition_energy_eV": {"inside Ge less inside Si": {"r2SCAN": 0.08, "HSE06": -0.02}}, "band_offsets_eV": {"r2SCAN": {"clean": {"valence": 0.85, "conduction": 0.02}}, "HSE06": {"clean": {"valence": 0.9, "conduction": -0.02}}}, "sites": [{"relaxed_in": "r2SCAN", "place": "the interior of Si", "sort": "as an interstitial", "height_over_the_boundary_A": -15.4, "neighbours": "2 Si at 1.62 Å", "counts_as_the_interface": false, "energy_eV": {"r2SCAN": -0.05, "HSE06": -0.04}}, {"relaxed_in": "r2SCAN", "place": "the interior of Si", "sort": "as an interstitial", "height_over_the_boundary_A": -14.4, "neighbours": "2 Si at 1.60 to 1.61 Å", "counts_as_the_interface": false, "energy_eV": {"r2SCAN": -0.01}}, {"relaxed_in": "r2SCAN", "place": "the interface", "sort": "as an interstitial", "height_over_the_boundary_A": -2.9, "neighbours": "2 Si at 1.60 Å", "counts_as_the_interface": true, "energy_eV": {"r2SCAN": 0.04}, "band_offset_shift_eV": {"r2SCAN": null}}, {"relaxed_in": "r2SCAN", "place": "the interface", "sort": "as an interstitial", "height_over_the_boundary_A": -1.9, "neighbours": "2 Si at 1.62 to 1.63 Å", "counts_as_the_interface": true, "energy_eV": {"r2SCAN": 0.0, "HSE06": 0.01}, "band_offset_shift_eV": {"r2SCAN": null, "HSE06": null}}, {"relaxed_in": "r2SCAN", "place": "the interface", "sort": "as an interstitial", "height_over_the_boundary_A": 0.1, "neighbours": "1 Si at 1.61 Å and 1 Ge at 1.69 Å", "moment_muB": {"r2SCAN": 0.5}, "counts_as_the_interface": true, "energy_eV": {"r2SCAN": 0.0, "HSE06": 0.0}, "band_offset_shift_eV": {"r2SCAN": null, "HSE06": null}}, {"relaxed_in": "r2SCAN", "place": "the interface", "sort": "as an interstitial", "height_over_the_boundary_A": 2.1, "neighbours": "2 Ge at 1.67 to 1.68 Å", "moment_muB": {"r2SCAN": 0.6}, "counts_as_the_interface": true, "energy_eV": {"r2SCAN": 0.02}, "band_offset_shift_eV": {"r2SCAN": null}}, {"relaxed_in": "r2SCAN", "place": "the interior of Ge", "sort": "as an interstitial", "height_over_the_boundary_A": 13.3, "neighbours": "1 Ge at 1.64 Å", "counts_as_the_interface": false, "energy_eV": {"r2SCAN": 0.03, "HSE06": -0.06}}, {"relaxed_in": "r2SCAN", "place": "the interior of Ge", "sort": "as an interstitial", "height_over_the_boundary_A": 14.3, "neighbours": "2 Ge at 1.67 Å", "counts_as_the_interface": false, "energy_eV": {"r2SCAN": 0.03}}], "change_in_an_electrons_potential_energy": {"about": "In r²SCAN, with the dopant on that lowest site: the median over the other atoms in slices of 4 Å, against the deep atoms of Si.", "height_over_the_boundary_A": [-25, -21, -17, -13, -10, -6, -2, 2, 6, 10, 14, 18, 23, 27], "eV": [0.0, 0.0, 0.01, 0.0, -0.01, -0.06, -0.19, -0.26, -0.16, -0.09, -0.06, -0.04, -0.03, -0.02]}, "why_null": ["For r²SCAN's shift, HSE06's shift and a shift in sites: the doped cell has a partly filled band or bent bands, so that the shift depends on where it's read."], "structures": {"about": "Cartesian positions in Å, both relaxed in r²SCAN. The doped one has the lowest site at the interface, and began from PET-MAD's relaxed structure. Atoms count from 1.", "cell": [[6.668, 0.0, 0.0], [0.0, 9.4299, 0.0], [0.0, 0.0, 55.6069]], "boundary_z": 26.69, "clean": ["Si -0.008 0.008 0.714", "Si 2.214 3.151 0.714", "Si 4.436 6.295 0.714", "Si 4.455 8.639 0.714", "Si 0.010 2.352 0.714", "Si 2.232 5.495 0.714", "Si 1.113 8.643 2.623", "Si 3.336 2.357 2.623", "Si 5.559 5.500 2.623", "Si 3.331 0.003 2.623", "Si 5.554 3.147 2.623", "Si 1.109 6.290 2.623", "Si 4.445 8.645 4.545", "Si -0.001 2.358 4.545", "Si 2.222 5.502 4.545", "Si -0.001 0.001 4.545", "Si 2.222 3.145 4.545", "Si 4.444 6.288 4.545", "Si 3.334 0.001 6.469", "Si 5.557 3.144 6.469", "Si 1.111 6.287 6.470", "Si 1.111 8.645 6.469", "Si 3.333 2.359 6.469", "Si 5.556 5.502 6.469", "Si -0.001 0.000 8.394", "Si 2.222 3.144 8.394", "Si 4.445 6.287 8.394", "Si 4.444 8.645 8.394", "Si -0.001 2.358 8.394", "Si 2.222 5.501 8.394", "Si 1.110 8.644 10.318", "Si 3.333 2.358 10.318", "Si 5.556 5.501 10.318", "Si 3.333 0.000 10.319", "Si 5.556 3.143 10.319", "Si 1.111 6.287 10.319", "Si 4.444 8.644 12.243", "Si -0.001 2.357 12.243", "Si 2.222 5.501 12.243", "Si 0.000 0.000 12.243", "Si 2.223 3.144 12.243", "Si 4.445 6.287 12.243", "Si 3.333 0.000 14.168", "Si 5.556 3.143 14.168", "Si 1.110 6.286 14.168", "Si 1.110 8.644 14.168", "Si 3.332 2.357 14.168", "Si 5.555 5.501 14.168", "Si -0.001 0.000 16.092", "Si 2.222 3.143 16.092", "Si 4.445 6.287 16.092", "Si 4.444 8.644 16.092", "Si -0.001 2.357 16.092", "Si 2.222 5.501 16.092", "Si 1.110 8.644 18.017", "Si 3.333 2.357 18.017", "Si 5.555 5.500 18.017", "Si 3.333 0.000 18.017", "Si 5.556 3.143 18.016", "Si 1.111 6.286 18.017", "Si 4.444 8.644 19.941", "Si -0.001 2.357 19.941", "Si 2.221 5.500 19.941", "Si -0.001 -0.001 19.941", "Si 2.222 3.143 19.941", "Si 4.444 6.286 19.941", "Si 3.334 0.000 21.865", "Si 5.556 3.143 21.866", "Si 1.110 6.287 21.866", "Si 1.111 8.644 21.865", "Si 3.334 2.357 21.865", "Si 5.556 5.500 21.865", "Si -0.004 0.001 23.787", "Si 2.219 3.144 23.787", "Si 4.442 6.288 23.787", "Si 4.447 8.641 23.787", "Si 0.001 2.354 23.787", "Si 2.224 5.498 23.788", "Si 1.119 8.637 25.697", "Si 3.342 2.350 25.696", "Si 5.565 5.492 25.696", "Si 3.324 0.006 25.696", "Si 5.546 3.148 25.696", "Si 1.101 6.293 25.696", "Ge 4.414 8.664 27.679", "Ge -0.031 2.378 27.678", "Ge 2.192 5.520 27.678", "Ge 0.029 -0.022 27.678", "Ge 2.251 3.121 27.678", "Ge 4.474 6.265 27.678", "Ge 3.356 -0.017 29.737", "Ge 5.579 3.126 29.737", "Ge 1.133 6.270 29.737", "Ge 1.086 8.660 29.737", "Ge 3.309 2.374 29.737", "Ge 5.531 5.516 29.737", "Ge 0.020 -0.015 31.788", "Ge 2.242 3.128 31.788", "Ge 4.465 6.271 31.787", "Ge 4.422 8.659 31.788", "Ge -0.024 2.372 31.788", "Ge 2.199 5.515 31.788", "Ge 1.089 8.659 33.836", "Ge 3.311 2.373 33.836", "Ge 5.534 5.515 33.836", "Ge 3.354 -0.014 33.837", "Ge 5.576 3.128 33.837", "Ge 1.131 6.272 33.836", "Ge 4.422 8.659 35.885", "Ge -0.023 2.372 35.886", "Ge 2.199 5.515 35.885", "Ge 0.019 -0.015 35.885", "Ge 2.242 3.128 35.885", "Ge 4.465 6.272 35.885", "Ge 3.354 -0.015 37.935", "Ge 5.577 3.128 37.935", "Ge 1.131 6.272 37.934", "Ge 1.089 8.659 37.934", "Ge 3.311 2.372 37.935", "Ge 5.533 5.516 37.934", "Ge 0.020 -0.015 39.984", "Ge 2.243 3.128 39.984", "Ge 4.465 6.272 39.984", "Ge 4.423 8.659 39.984", "Ge -0.023 2.372 39.984", "Ge 2.199 5.515 39.984", "Ge 1.089 8.659 42.033", "Ge 3.311 2.372 42.033", "Ge 5.534 5.515 42.033", "Ge 3.354 -0.015 42.033", "Ge 5.577 3.128 42.033", "Ge 1.131 6.272 42.033", "Ge 4.423 8.659 44.082", "Ge -0.022 2.372 44.082", "Ge 2.200 5.516 44.082", "Ge 0.021 -0.015 44.083", "Ge 2.243 3.128 44.082", "Ge 4.466 6.272 44.082", "Ge 3.355 -0.015 46.131", "Ge 5.578 3.128 46.132", "Ge 1.132 6.272 46.132", "Ge 1.090 8.659 46.132", "Ge 3.312 2.372 46.131", "Ge 5.534 5.515 46.131", "Ge 0.022 -0.014 48.181", "Ge 2.244 3.128 48.180", "Ge 4.466 6.272 48.180", "Ge 4.424 8.659 48.180", "Ge -0.021 2.373 48.180", "Ge 2.201 5.516 48.180", "Ge 1.091 8.659 50.229", "Ge 3.313 2.373 50.229", "Ge 5.535 5.516 50.229", "Ge 3.356 -0.015 50.229", "Ge 5.579 3.128 50.229", "Ge 1.133 6.271 50.229", "Ge 4.422 8.661 52.279", "Ge -0.023 2.374 52.279", "Ge 2.199 5.518 52.279", "Ge 0.024 -0.016 52.279", "Ge 2.247 3.127 52.279", "Ge 4.469 6.270 52.279", "Ge 3.365 -0.020 54.339", "Ge 5.587 3.122 54.339", "Ge 1.142 6.266 54.339", "Ge 1.082 8.665 54.339", "Ge 3.305 2.379 54.339", "Ge 5.527 5.522 54.339"], "doped": ["Si 0.002 -0.005 0.700", "Si 2.225 3.138 0.700", "Si 4.447 6.282 0.700", "Si 4.468 8.624 0.699", "Si 0.022 2.338 0.699", "Si 2.245 5.481 0.699", "Si 1.130 8.627 2.602", "Si 3.352 2.341 2.603", "Si 5.575 5.484 2.603", "Si 3.346 -0.012 2.604", "Si 5.568 3.132 2.604", "Si 1.123 6.275 2.604", "Si 4.464 8.627 4.519", "Si 0.019 2.341 4.520", "Si 2.241 5.484 4.520", "Si 0.017 -0.015 4.520", "Si 2.240 3.128 4.521", "Si 4.462 6.271 4.521", "Si 3.354 -0.017 6.440", "Si 5.577 3.126 6.441", "Si 1.131 6.269 6.441", "Si 1.133 8.626 6.438", "Si 3.355 2.339 6.440", "Si 5.578 5.482 6.440", "Si 0.023 -0.019 8.359", "Si 2.246 3.124 8.362", "Si 4.468 6.267 8.362", "Si 4.470 8.624 8.359", "Si 0.024 2.337 8.360", "Si 2.247 5.480 8.360", "Si 1.139 8.622 10.276", "Si 3.361 2.335 10.281", "Si 5.583 5.479 10.281", "Si 3.360 -0.021 10.280", "Si 5.583 3.122 10.282", "Si 1.137 6.265 10.281", "Si 4.476 8.620 12.198", "Si 0.030 2.334 12.201", "Si 2.252 5.476 12.200", "Si 0.029 -0.023 12.196", "Si 2.252 3.120 12.202", "Si 4.474 6.264 12.202", "Si 3.367 -0.025 14.119", "Si 5.588 3.119 14.123", "Si 1.143 6.261 14.121", "Si 1.146 8.618 14.112", "Si 3.367 2.331 14.122", "Si 5.589 5.475 14.122", "Si 0.036 -0.026 16.029", "Si 2.257 3.116 16.044", "Si 4.480 6.260 16.044", "Si 4.483 8.617 16.037", "Si 0.035 2.330 16.043", "Si 2.258 5.472 16.041", "Si 1.155 8.614 17.940", "Si 3.372 2.328 17.964", "Si 5.595 5.471 17.964", "Si 3.374 -0.028 17.958", "Si 5.593 3.115 17.966", "Si 1.148 6.258 17.961", "Si 4.494 8.611 19.875", "Si 0.039 2.329 19.888", "Si 2.261 5.469 19.883", "Si 0.045 -0.028 19.852", "Si 2.262 3.113 19.886", "Si 4.484 6.255 19.887", "Si 3.385 -0.034 21.794", "Si 5.593 3.117 21.812", "Si 1.149 6.256 21.804", "Si 1.168 8.611 21.758", "Si 3.378 2.316 21.803", "Si 5.597 5.471 21.810", "Si 0.040 -0.007 23.641", "Si 2.258 3.100 23.722", "Si 4.480 6.260 23.733", "Si 4.508 8.612 23.715", "Si 0.032 2.342 23.742", "Si 2.272 5.447 23.713", "Si 1.316 8.503 25.340", "Si 3.352 2.346 25.662", "Si 5.587 5.481 25.656", "Si 3.418 0.006 25.620", "Si 5.560 3.133 25.654", "Si 1.148 6.207 25.619", "Ge 4.303 8.636 27.692", "Ge -0.048 2.469 27.690", "Ge 2.201 5.525 27.656", "Ge -0.199 0.124 28.066", "Ge 2.265 3.115 27.661", "Ge 4.499 6.242 27.658", "Ge 3.304 -0.003 29.773", "Ge 5.556 3.160 29.769", "Ge 1.131 6.261 29.734", "Ge 1.050 8.650 29.905", "Ge 3.290 2.389 29.745", "Ge 5.516 5.548 29.759", "Ge -0.026 0.001 31.912", "Ge 2.229 3.136 31.807", "Ge 4.450 6.291 31.815", "Ge 4.379 8.675 31.828", "Ge -0.041 2.389 31.815", "Ge 2.187 5.525 31.802", "Ge 1.062 8.662 33.927", "Ge 3.293 2.385 33.861", "Ge 5.518 5.529 33.863", "Ge 3.322 -0.001 33.880", "Ge 5.559 3.142 33.864", "Ge 1.119 6.275 33.860", "Ge 4.400 8.667 35.922", "Ge -0.039 2.382 35.914", "Ge 2.186 5.522 35.910", "Ge -0.005 -0.005 35.956", "Ge 2.228 3.136 35.913", "Ge 4.451 6.280 35.913", "Ge 3.336 -0.009 37.969", "Ge 5.563 3.136 37.961", "Ge 1.119 6.277 37.960", "Ge 1.073 8.663 37.988", "Ge 3.298 2.377 37.959", "Ge 5.521 5.523 37.960", "Ge 0.006 -0.010 40.026", "Ge 2.232 3.132 40.007", "Ge 4.455 6.276 40.008", "Ge 4.410 8.663 40.012", "Ge -0.033 2.377 40.007", "Ge 2.190 5.518 40.006", "Ge 1.081 8.660 42.064", "Ge 3.304 2.374 42.052", "Ge 5.527 5.518 42.052", "Ge 3.344 -0.013 42.058", "Ge 5.568 3.131 42.053", "Ge 1.124 6.273 42.053", "Ge 4.418 8.658 44.100", "Ge -0.027 2.372 44.097", "Ge 2.196 5.515 44.097", "Ge 0.014 -0.014 44.106", "Ge 2.238 3.128 44.098", "Ge 4.460 6.272 44.099", "Ge 3.351 -0.017 46.145", "Ge 5.574 3.127 46.143", "Ge 1.129 6.270 46.143", "Ge 1.087 8.656 46.147", "Ge 3.310 2.370 46.142", "Ge 5.533 5.513 46.142", "Ge 0.020 -0.019 48.190", "Ge 2.243 3.125 48.187", "Ge 4.466 6.268 48.187", "Ge 4.425 8.654 48.187", "Ge -0.021 2.368 48.186", "Ge 2.202 5.511 48.186", "Ge 1.094 8.652 50.231", "Ge 3.316 2.366 50.229", "Ge 5.539 5.509 50.229", "Ge 3.358 -0.021 50.232", "Ge 5.580 3.122 50.230", "Ge 1.135 6.266 50.230", "Ge 4.429 8.652 52.275", "Ge -0.017 2.365 52.274", "Ge 2.206 5.508 52.274", "Ge 0.029 -0.024 52.277", "Ge 2.252 3.119 52.276", "Ge 4.474 6.262 52.276", "Ge 3.372 -0.031 54.330", "Ge 5.595 3.113 54.330", "Ge 1.149 6.256 54.330", "Ge 1.092 8.654 54.329", "Ge 3.314 2.367 54.328", "Ge 5.537 5.511 54.328", "H 0.645 8.956 26.727"]}, "run_times": ["r²SCAN relaxation in our DFT code, 33 runs (168 to 169 atoms): 146 to 876 s each on 16 vCPUs (AMD EPYC).", "search of the dopant's sites with the learned potential PET-MAD (168 atoms): 317 s on 16 vCPUs (Intel Xeon).", "r²SCAN single point in our DFT code, 20 runs (2 to 169 atoms): 10 to 673 s each on 16 vCPUs (AMD EPYC).", "r²SCAN relaxation in our DFT code, 8 runs (169 atoms): 345 to 865 s each on 32 vCPUs (AMD EPYC).", "r²SCAN single point in our DFT code, 7 runs (168 to 169 atoms): 218 to 448 s each on 32 vCPUs (AMD EPYC, Intel Xeon).", "r²SCAN single point in our DFT code, 2 runs (169 atoms): 730 to 3,078 s each on 60 vCPUs (AMD EPYC, Intel Xeon).", "HSE06 single point in our DFT code, 10 runs (168 to 169 atoms): 93 to 519 s each on 32 vCPUs (AMD EPYC).", "r²SCAN band edges of a bulk crystal in our DFT code, 4 runs (2 atoms): 4 to 11 s each on 16 vCPUs (AMD EPYC).", "HSE06 single point in our DFT code (168 atoms): 231 s on 60 vCPUs (AMD EPYC).", "HSE06 band edges of a bulk crystal in our DFT code, 2 runs (2 atoms): 6 to 9 s each on 16 vCPUs (AMD EPYC)."]}